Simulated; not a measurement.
{"material": "amorphous In₂O₃", "defect": "Gd in place of In", "method": "These results are calculated by density functional theory, in the hybrid HSE06 unless a key names another functional. The film is modelled by 6 periodic cells, with no surface, which were chosen from 8 for a low energy and a wide gap. First the learned potential PET-MAD-S 1.6 quenched them from the melt at about 60 K/ps, with springs to keep hot anions from pairing. r²SCAN then aged each by keeping whichever of over 100 local disturbances lowered it, and r²SCAN+rVV10 relaxed it to zero stress. Plain r²SCAN then relaxed its atoms once more. Each site is a random In atom of a cell. The film only relaxes about the defect, and isn't melted or annealed with it, so an impurity that was there during growth may be bonded otherwise. Our plane-wave PAW DFT code relaxed each charge at fixed volume and spin, first in r²SCAN (500 eV) from distorted starts and from the neighbouring charges' structures, and then in HSE06 (450 eV) from the best of those, at the k-point (¼, ¼, ¼), with Γ too for the band edges. Spin–orbit coupling and zero-point motion are left out. Charged cells have Kumagai and Oba's correction, and vertical levels that of Gake et al., both in our own code, with the film's dielectric constants from perturbation theory in r²SCAN, at Γ in one to three of its cells.", "known_error": "In our tests, mostly on vacancies, H and main-group guests in oxides and nitrides, a site's thermodynamic level in HSE06 moved by 0.05 eV in VASP at the same structures (root mean square), by 0.2 in a cell four times as large, and by 0.2 with 60% more starts, which moved a mean of six sites by 0.1. Most hardly moved, and a few by 1 eV or more. Those starts moved HSE06's vertical levels by 0.4 eV, and formation energies in both HSE06 and r²SCAN by 0.2, apart from two sites in Si₃N₄. Where we compared them, HSE06's gaps of such cells lay from about 1.5 eV under measured ones (SiO₂ and AlN) to about 1 over (Nb₂O₅), so whether a level near an edge is in a real film's gap isn't settled.", "check_against_measurements": "In HSE06, eleven vertical levels in amorphous oxides were 0.9 eV from measured absorption, photoemission and detrapping energies (root mean square), which misses our bar of 0.6, though an absorption also has the attraction that these leave out. The error in a change was 1.2 eV, against 2.1 for predicting none. HSE06's thermodynamic levels in two silicate glasses failed against redox potentials in melts: under 80% of pairs were in order, and changes were worse than predicting none. A melt compensates each charge and these cells don't, and the errors follow the defect's charge, by about 1 eV for each unit.", "warnings": ["Where a relaxed state has an unpaired hole on the film's anions, its spin was only tried parallel to the 4f shell's."], "definitions": "A level is the Fermi level at which two relaxed charges are equal in energy, whatever barrier lies between them. A vertical level keeps the atoms of its first charge, and has no attraction between electron and hole. Each method's edges are its own highest filled and lowest empty levels of the same cell with nothing added. They can be tail states, and they and the film's own traps can lie on the miscoordinated atoms that a fast quench leaves. U is the level at which a charge gains an electron less that at which it loses one. It is given only at sites where every carrier is on or beside the defect, and the spin on the Gd changes in both steps with no bond between anions made or broken, so its mean needn't be the difference of the mean levels. A carrier counts as spread if under about half of it lies in a sphere of 15 atoms' volume. So small a cell can't hold a shallow, hydrogen-like state. A state with no unpaired electron is spin-restricted. Each method has its own state of each charge, which is the lowest that it found, except that one with a spread carrier has to be 0.7 eV lower to count, and one with a carrier trapped elsewhere 0.5 eV. Charges that weren't tried can be lower, as the film itself can trap further carriers. A bond is any contact within 0.45 Å of the covalent radii's sum that no third atom bridges at over 80°. Formation energies have the Fermi level at the method's own valence edge, and exchange atoms with hcp Gd and tetragonal In. They leave out what the glass itself gained, where undoing the defect shows a gain. If the Gd held all the change, its formal valence would be the charge plus 3. An atom's spin or share is that in its Voronoi cell.", "charges_tried": ["+1", "0", "−1"], "site": "2 of 6", "place_angstrom": [6.62, 7.95, 6.31], "bonds_of_the_In_that_was_there_in_r2scan": "O at 2.04, O at 2.10, O at 2.17, O at 2.29, O at 2.31 Å", "the_host_cells_atoms_by_number_of_bonds_in_r2scan": {"In": {"5": 19, "6": 22, "7": 1}, "O": {"3": 18, "4": 45}}, "structure_before_relaxing_made_from_the_r2scan_host": {"lattice_angstrom": [[11.011, 0.068, -0.165], [0.068, 11.144, -0.133], [-0.165, -0.133, 11.095]], "positions_angstrom": {"In1": [7.03, -0.02, 6.07], "In2": [4.35, 1.04, 2.38], "In3": [1.5, 3.74, 6.11], "In4": [4.07, 0.59, 5.66], "In5": [9.76, 1.9, 5.85], "In6": [2.06, 3.99, 1.46], "In7": [8.96, 6.76, 9.19], "In8": [4.43, 3.68, 4.16], "In9": [1.28, 1.37, 3.25], "In10": [10.32, 9.56, 10.02], "In11": [4.22, 0.92, 9.65], "In12": [7.34, 2.62, 3.41], "In13": [8.69, 1.76, 9.04], "In14": [-0.02, 4.13, 9.11], "In15": [7.25, 8.34, 1.1], "In16": [4.7, 8.83, 3.57], "In17": [3.18, 4.11, 9.5], "In18": [10.09, 4.4, 3.82], "In19": [7.63, 0.73, 0.72], "In20": [4.25, 5.98, 6.35], "In21": [1.49, 9.85, 4.96], "In22": [9.9, 9.94, 6.85], "In23": [6.92, 6.03, 3.45], "In24": [5.56, 6.45, 9.33], "In25": [1.92, 6.56, 4.07], "In26": [0.68, 6.75, 7.15], "In27": [6.13, 3.58, 0.26], "In28": [1.81, 6.92, 10.54], "In29": [9.26, 10.92, 3.19], "In30": [5.74, 3.12, 7.5], "In31": [9.79, 3.22, 0.81], "In32": [9.64, 7.81, 4.27], "In33": [10.13, 6.5, 1.19], "In34": [7.06, 9.64, 9.37], "In35": [8.12, 4.97, 6.66], "In36": [1.24, 9.05, 1.87], "In37": [1.43, 0.95, 7.62], "In38": [1.14, 0.89, 10.77], "In39": [4.53, 5.98, 1.22], "In40": [3.15, 8.77, 7.74], "In41": [4.33, 9.76, 0.11], "O42": [5.11, 10.19, 2.05], "O43": [9.52, 5.24, 10.54], "O44": [8.65, 11.01, 9.92], "O45": [2.85, 0.16, 3.95], "O46": [2.54, 7.28, 6.13], "O47": [4.61, 4.86, 8.09], "O48": [2.59, 8.57, 3.64], "O49": [8.52, 7.2, 2.42], "O50": [8.08, 10.14, 1.71], "O51": [0.18, 7.49, 3.02], "O52": [2.35, 1.99, 9.32], "O53": [7.79, 3.33, 7.94], "O54": [5.53, 1.05, 7.16], "O55": [5.88, -0.08, 10.57], "O56": [8.72, 9.61, 4.87], "O57": [3.71, 6.19, 10.29], "O58": [3.35, 0.65, 0.51], "O59": [6.16, 1.99, 1.69], "O60": [5.39, 7.1, 4.83], "O61": [9.91, 8.45, 8.28], "O62": [7.83, 2.53, 10.87], "O63": [9.98, 5.62, 7.68], "O64": [8.27, 4.38, 2.69], "O65": [6.4, 5.63, 0.02], "O66": [8.12, 6.62, 5.2], "O67": [0.27, 2.66, 4.56], "O68": [1.69, 4.87, 7.91], "O69": [3.0, 2.7, 2.93], "O70": [0.55, 10.55, 0.57], "O71": [0.06, 2.7, 7.42], "O72": [5.48, 9.96, 5.2], "O73": [7.41, 9.51, 7.35], "O74": [1.59, 7.82, 8.71], "O75": [5.72, 7.46, 2.23], "O76": [2.99, 4.85, 5.04], "O77": [5.36, 1.8, 4.26], "O78": [8.74, 3.63, 5.21], "O79": [0.32, 10.54, 3.27], "O80": [2.81, 2.13, 6.41], "O81": [2.68, 5.85, 2.25], "O82": [4.92, 7.66, 7.63], "O83": [0.08, 0.13, 6.09], "O84": [0.31, 5.56, 5.18], "O85": [8.73, 0.65, 7.25], "O86": [5.87, 4.4, 5.75], "O87": [5.76, 8.32, 10.48], "O88": [10.94, 4.69, 1.92], "O89": [8.12, 1.07, 4.62], "O90": [10.43, 2.46, 10.0], "O91": [9.04, 1.66, 2.17], "O92": [0.21, 7.83, 0.25], "O93": [3.97, 3.93, 0.47], "O94": [3.68, 10.12, 9.2], "O95": [0.08, 8.41, 5.86], "O96": [0.82, 2.22, 1.38], "O97": [8.41, 8.28, 10.51], "O98": [1.36, 4.76, 10.62], "O99": [7.26, 6.47, 7.96], "O100": [0.39, 10.95, 8.88], "O101": [2.91, 8.42, 0.78], "O102": [5.14, 2.74, 9.5], "O103": [5.55, 4.65, 2.72], "O104": [2.72, 10.44, 6.56], "Gd105": [6.62, 7.95, 6.31]}}, "gap_in_hse06_ev": 2.09, "gap_in_r2scan_ev": 1.08, "levels": [{"charges": "+1/0", "above_valence_edge_in_hse06_ev": 0.33, "below_conduction_edge_in_hse06_ev": 1.76, "above_valence_edge_in_r2scan_ev": -0.37, "notes_on_hse06": ["Here the spin changes on the atoms beside the Gd, and hardly on the Gd itself."]}, {"charges": "0/−1", "above_valence_edge_in_hse06_ev": null, "below_conduction_edge_in_hse06_ev": null, "notes_on_hse06": ["Here there is no value, as a carrier is spread over the cell at charge −1."]}], "vertical_levels": [{"from_charge": "+1", "to_charge": "0", "above_valence_edge_in_hse06_ev": 1.77, "below_conduction_edge_in_hse06_ev": 0.32}], "states_in_hse06": [{"charge": "+1", "unpaired_electrons": 8, "carriers": "on or beside the defect", "lowest_of_the_charges_tried_at_fermi_levels": "below 0.33 eV", "formation_energy_in_r2scan_ev": -4.29, "correction_included_in_hse06_ev": 0.24, "bonds_of_the_added_Gd": "O at 2.16, O at 2.28, O at 2.37, O at 2.39, O at 2.45, O at 2.46, O at 2.77 Å", "atoms_with_most_spin": [{"atom": "Gd105", "spin": 6.98}, {"atom": "O60", "spin": 0.85, "from_the_added_atom_angstrom": 2.4, "bonds": "In at 2.24, In at 2.32, Gd at 2.39 Å"}], "other_minima": [{"uncorrected_energy_over_this_in_hse06_ev": -0.27, "unpaired_electrons": 8, "carriers": "some trapped elsewhere in the film"}, {"uncorrected_energy_over_this_in_hse06_ev": -0.08, "unpaired_electrons": 8, "carriers": "some trapped elsewhere in the film"}], "unpaired_electrons_tried_in_either_method": [8], "starts": {"HSE06": 4, "r²SCAN": 14}, "largest_force_ev_per_angstrom": 0.041, "relaxed_positions_of_atoms_that_moved_over_0.15_angstrom": {"In1": [6.93, 0.08, 6.17], "In16": [4.57, 8.98, 3.45], "In20": [4.04, 5.85, 6.5], "In22": [9.76, 9.89, 6.74], "In23": [7.14, 5.85, 3.11], "In29": [9.21, 10.77, 3.22], "In32": [9.73, 7.6, 4.24], "In33": [10.26, 6.48, 1.06], "O43": [9.59, 5.33, 10.39], "O49": [8.62, 7.09, 2.26], "O56": [8.65, 9.35, 4.85], "O60": [4.81, 7.18, 4.75], "O64": [8.34, 4.17, 2.54], "O66": [8.02, 6.45, 4.98], "O75": [5.79, 7.46, 2.37], "O84": [0.13, 5.7, 5.03], "O86": [5.7, 4.46, 5.84], "Gd105": [6.61, 7.99, 6.11]}}, {"charge": "0", "unpaired_electrons": 7, "carriers": "on or beside the defect", "lowest_of_the_charges_tried_at_fermi_levels": "above 0.33 eV", "formation_energy_in_r2scan_ev": -4.66, "bonds_of_the_added_Gd": "O at 2.17, O at 2.23, O at 2.31, O at 2.40, O at 2.42, O at 2.51, O at 2.70 Å", "atoms_with_most_spin": [{"atom": "Gd105", "spin": 6.98}], "unpaired_electrons_tried_in_either_method": [7], "starts": {"HSE06": 1, "r²SCAN": 9}, "largest_force_ev_per_angstrom": 0.019, "relaxed_positions_of_atoms_that_moved_over_0.15_angstrom": {"In1": [6.96, 0.11, 6.17], "O56": [8.65, 9.42, 4.9], "O66": [8.18, 6.47, 5.07], "O73": [7.36, 9.68, 7.43], "Gd105": [6.72, 8.03, 6.17]}}, {"charge": "−1", "unpaired_electrons": 8, "carriers": "some spread over the cell", "bonds_of_the_added_Gd": "O at 2.17, O at 2.24, O at 2.31, O at 2.40, O at 2.42, O at 2.51, O at 2.68 Å", "atoms_with_most_spin": [{"atom": "Gd105", "spin": 6.98}], "unpaired_electrons_tried_in_either_method": [8], "starts": {"HSE06": 2, "r²SCAN": 10}, "largest_force_ev_per_angstrom": 0.02, "relaxed_positions_of_atoms_that_moved_over_0.15_angstrom": {"In1": [6.95, 0.11, 6.17], "O56": [8.64, 9.42, 4.91], "O66": [8.18, 6.47, 5.08], "O73": [7.36, 9.68, 7.44], "Gd105": [6.73, 8.03, 6.17]}}]}